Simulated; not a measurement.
{"title": "Next cycle's ligand exchange, on β-Si₃N₄(0001) with 6.0 NH₂ and 6.0 NH per nm²: first AlMe₃ monomer binds at N–H and loses Me as CH₄; then NH₃ replaces the grafted group's Me with NH₂, releasing CH₄ (twice); and in this step BCl₃ binds at the grafted group's N–H and loses Cl as HCl", "sort": "next cycle's ligand exchange", "process": "Steps of this sort occur in a precursor's half-cycle of atomic layer deposition. These molecules and this surface are one of many combinations that were calculated for comparison, and need not be a working process.", "equation": "Al–N–H* + BCl₃ → Al–N–BCl₂* + HCl", "notation": "A star marks what is bound to the surface. The atoms before a grafted atom count the surface's hydrogens that its ligands have taken, and it may be bonded to more. Me is methyl.", "surface": "β-Si₃N₄(0001) with 6.0 NH₂ and 6.0 NH per nm², carrying the product of N–H* + AlMe₃ → N–AlMe₂* + CH₄, and then of N–AlMe₂* + NH₃ → N–AlMe(NH₂)* + CH₄, and then of N–AlMe(NH₂)* + NH₃ → N–Al(NH₂)₂* + CH₄. Its Al atom is bonded to one N and two NH₂ of the face's own", "molecules": ["AlMe₃, trimethylaluminium (TMA)", "NH₃, ammonia", "BCl₃, boron trichloride", "HCl, hydrogen chloride"], "series": [{"series": "on β-Si₃N₄(0001) with 6.0 NH₂ and 6.0 NH per nm²: first AlMe₃ monomer binds at N–H and loses Me as CH₄; then NH₃ replaces the grafted group's Me with NH₂, releasing CH₄ (twice); and in this step MCl₃ binds at the grafted group's N–H and loses Cl as HCl", "what_changes": "the central atom M", "here": "B"}, {"series": "on β-Si₃N₄(0001) with 6.0 NH₂ and 6.0 NH per nm², at a grafted M–NH₂: BCl₃ binds at N–H and loses Cl as HCl", "what_changes": "the hydroxide or amide that is grafted beneath", "here": "Al(NH₂)₂"}], "method": {"slab": "The slab was cut from the bulk crystal, with five atomic planes. Its lowest layers are held at the bulk's places, and their cut bonds are capped with H. Its top was annealed with the learned potential PET-MAD-S 1.6, and r²SCAN+rVV10 then chose among several forms. The cell has r²SCAN+rVV10's own lattice constants. The crystal's own narrow channels run straight through the slab, to its held back. For this record DFT relaxed all but the 60 held atoms of the slab's 165 (AlSi₄₅N₇₁H₄₈), in a periodic cell of 13.16 by 13.16 Å at 120° (1.50 nm²) that is 25 Å high. Any DFT that went into making the slab beforehand, as for its lattice constants, was done in our DFT code, another plane-wave PAW code.", "dft": "Plane-wave PAW DFT in VASP 6.6.1, with a cutoff of 500 eV, the Γ point alone, Gaussian smearing of 0.01 eV and a dipole correction. Each gas is one molecule in a box, at the same cutoff. The PAW datasets are VASP's Al, B_GW, Cl_h, H_GW, N_GW_new and Si, whose projectors are applied in real space on slabs. Structures were converged on r²SCAN+rVV10's own forces, to 0.03 eV/Å unless a doubt says otherwise, by our optimiser, in which a learned potential only chooses the next point, or for some of this step's minima by a preconditioned L-BFGS on DFT's forces alone. Each energy is then a single point from a fresh start, with its total moment held at a whole number. Where a closed shell on a slab had orbitals that polarise easily, or a narrow gap, a start with opposed moments was tried too, and a triplet if that won, if the gap was narrow or, in r²SCAN+rVV10, if one atom had filled and empty levels close together. A molecule with a small gap was tried at other total moments. Other methods began from r²SCAN+rVV10's moments, and on a slab kept an open shell's total. The lowest state is given, and that search can miss a lower one. The values in HSE06-D3(BJ), rev-vdW-DF2 and RPBE are such single points on r²SCAN+rVV10's structures, and not those methods' own minima or saddles. RPBE has no dispersion term, so can put a state that dispersion binds, as it does a large adsorbed molecule, far too high. Short launches in RPBE start each run, seed its spins, and print the charges of r²SCAN+rVV10's orbitals, which they then hold still. Their energies and forces, of which VASP can warn, aren't used.", "search": "Paths were searched with the potential PET-MAD (PET-MAD-S 1.6, learned from r²SCAN without spin), with D3(BJ) added. From 14 choices of reacting atoms it relaxed 217 poses with the bonds half made, tried to climb from 33 of them to saddles, and drove the bonds from 20 other starts, and found 46 paths, repeats included. The choices were of these sorts: at an NH₂ bonded to one Al, with that group's own hydrogen; at an NH₂ bonded to one Al, with the proton brought to an NH₂ bonded to one Si; at an NH₂ bonded to one Al, with the proton brought to an NH bonded to two Si; at an NH₂ bonded to one Al, with the proton brought to an NH₂ bonded to one Al. A second learned potential made 160 further searches for saddles and relaxed 200 poses of the adsorbed gas. 7 of the lowest paths were then tried in DFT. The record gives one that runs downhill from the gas if there is one, and otherwise the lowest, preferring those without side reactions. Each saddle has a negative curvature in DFT, and was followed down on both sides. A lower path, or another reaction altogether, may exist. Any barrier between the gas and the path's start wasn't searched for in DFT. For the product, DFT also began from a like step's form, with this step's elements put in and relaxed on a learned potential.", "zero_point_terms": "They are harmonic, from the vibrations of 12 atoms at and around the reacting bonds, with all the others held. Each is for r²SCAN+rVV10's own states, and needn't suit a method whose value is between others. DFT's are from central differences of 0.03 Å, which soften the turning of an X–H, so that a free H₂'s or HF's reads up to about 200i cm⁻¹. "}, "known_errors": ["This sort of step missed our check against measurements. Against 4 measured apparent activation energies, of silanes with silica's OH and of water with Al–CH₃, with zero-point terms added, r²SCAN+rVV10 was off by 0.27 eV on average (31% of their mean size), and too low in 2. On the same structures the error was 0.26 eV (30%) in HSE06-D3(BJ), 0.28 eV (33%) in rev-vdW-DF2, 0.48 eV (56%) in RPBE. Of 5 differences over 0.3 eV between those cases, r²SCAN+rVV10 had the right sign in 3, and was off by 0.45 eV (55%) on average. One reference was measured in supercritical CO₂, and one is our slope through two measured rates. No barrier of a metal precursor, or on a nitride, was checked. As a rough test of energies, one molecule's ligand exchanges in r²SCAN+rVV10 released this share of a whole cycle's measured heat, which includes the film's condensation: 72% for Al₂O₃. These checks, and any counts of repeated searches, are from calculations in our DFT code, another code. On our DFT code's structures for 81 cases, VASP's barriers and energies differed from that code's by a mean 0.016 eV in r²SCAN+rVV10 (1.4% of their mean size), by 0.009 eV or less in HSE06-D3(BJ) and RPBE (under 1%), and by 0.031 eV in rev-vdW-DF2 (3%). In the 38 quickest of 64 cases that were repeated whole, r²SCAN+rVV10's values differed by a median 0.013 eV (1%). But three of those searches ended with another path or site, and had values up to fourfold, or 1.5 eV, apart.", "In 97 random steps of this kind, searched with one potential, a second search with twice the tries found a path more than 0.1 eV lower, or one with no barrier, in 16, where barriers averaged 0.9 eV. Three slower ones hadn't ended, and neither search can find a mechanism that wasn't among its routes.", "In our DFT code, a finer k-mesh moved barriers and reaction energies by under 0.01 eV on average (under 1%), and by 0.17 eV at most.", "Energies are electronic ones, extrapolated to no smearing, with no zero-point, thermal or entropy terms and no spin–orbit coupling. They hold for this slab and coverage, and the slab's size wasn't varied for this case."], "doubts": ["Some of these results are doubtful; see the notes after them."], "reacting_bonds": {"site_and_mechanism": "at an NH₂ bonded to one Al, with the proton brought to an NH₂ bonded to one Si (as the search began, since a pair that it drew together doesn't meet on the path)", "bonds_to_form": ["B166–N162"], "bonds_to_break": ["N162–H165", "B166–Cl167"], "pairs_that_the_search_drew_together": ["H165–Cl167", "H165–N142"]}, "outcome": "One saddle was found on the path. The path's largest rise is from the path's start to the products apart.", "values": [{"quantity": "barrier", "definition": "The energy of the saddle less that of the path's start.", "eV": {"r²SCAN+rVV10": 0.74, "HSE06-D3(BJ)": 0.8, "rev-vdW-DF2": 0.73, "RPBE": 0.84}, "agreement": "The slab's 3 methods with dispersion span 0.07 eV, or 9% of r²SCAN+rVV10's value.", "zero_point_term_to_add_eV": {"r²SCAN+rVV10": -0.02}}, {"quantity": "saddle's energy from the gas", "definition": "The energy of the saddle less that of the reactants apart. It's negative where the saddle lies below the gas's level.", "eV": {"r²SCAN+rVV10": -1.37, "HSE06-D3(BJ)": -1.44, "rev-vdW-DF2": -1.28, "RPBE": -0.37}, "agreement": "The slab's 3 methods with dispersion agree on the sign, and span 0.16 eV, or 12% of r²SCAN+rVV10's value. RPBE, without dispersion, has the same sign as r²SCAN+rVV10.", "zero_point_term_to_add_eV": {"r²SCAN+rVV10": 0.07}}, {"quantity": "reverse barrier", "definition": "The energy of the saddle less that of the path's end.", "eV": {"r²SCAN+rVV10": 0.05, "HSE06-D3(BJ)": 0.04, "rev-vdW-DF2": 0.04, "RPBE": 0.06}, "agreement": "The slab's 3 methods with dispersion span 0.01 eV.", "zero_point_term_to_add_eV": {"r²SCAN+rVV10": -0.01}}, {"quantity": "largest rise", "definition": "Each method's own largest rise from one state to a later one, between the reactants and the products, among the states that it calculated. In r²SCAN+rVV10 it's from the path's start to the products apart.", "eV": {"r²SCAN+rVV10": 1.28, "HSE06-D3(BJ)": 1.33, "rev-vdW-DF2": 1.21, "RPBE": 0.84}, "agreement": "The slab's 3 methods with dispersion span 0.12 eV, or 9% of r²SCAN+rVV10's value.", "zero_point_term_to_add_eV": {"r²SCAN+rVV10": -0.18}}, {"quantity": "adsorption energy", "definition": "The energy of the path's start less that of the reactants apart. It's negative where the gas binds. In that state N162–B166 formed already, though none of the step's bonds has parted. Only places near the reacting sites were searched.", "eV": {"r²SCAN+rVV10": -2.12, "HSE06-D3(BJ)": -2.24, "rev-vdW-DF2": -2.01, "RPBE": -1.2}, "agreement": "The slab's 3 methods with dispersion agree on the sign, and span 0.23 eV, or 11% of r²SCAN+rVV10's value. RPBE, without dispersion, has the same sign as r²SCAN+rVV10.", "zero_point_term_to_add_eV": {"r²SCAN+rVV10": 0.09}}, {"quantity": "reaction energy", "definition": "The energy of the products apart less that of the reactants apart. It's negative where the step releases energy. The surface after was relaxed from this path's end, and may not be in its lowest form.", "eV": {"r²SCAN+rVV10": -0.84, "HSE06-D3(BJ)": -0.91, "rev-vdW-DF2": -0.8, "RPBE": -0.53}, "agreement": "The slab's 3 methods with dispersion agree on the sign, and span 0.11 eV, or 13% of r²SCAN+rVV10's value. RPBE, without dispersion, has the same sign as r²SCAN+rVV10.", "zero_point_term_to_add_eV": {"r²SCAN+rVV10": -0.09}}, {"quantity": "reaction energy to the lowest product found", "definition": "The same equation's energy, to the lowest product found, which DFT relaxed from a form that this or a like step had reached. This case's series take this value. Its route or site, before it relaxed: with the B across both of the Al's NH₂, and one of the face's NH₂ on that Al having lost the H instead, from a like step's search in which the protons on and beside the graft were free to move. In it N150 is bonded to H153, Si93 and Al157; N158 is bonded to H160, H161, B166 and Al157; N162 is bonded to H164, H165, B166 and Al157; B166 is bonded to N158, N162, Cl169 and Cl167.", "eV": {"r²SCAN+rVV10": -1.55, "HSE06-D3(BJ)": -1.75, "rev-vdW-DF2": -1.49, "RPBE": -1.16}, "agreement": "The slab's 3 methods with dispersion agree on the sign, and span 0.26 eV, or 17% of r²SCAN+rVV10's value. RPBE, without dispersion, has the same sign as r²SCAN+rVV10."}, {"quantity": "reaction energy before anything leaves", "definition": "The energy of the path's end less that of the reactants apart. At the path's end the acid is a salt, with its proton on N142, 2.2 Å from the halide.", "eV": {"r²SCAN+rVV10": -1.42, "HSE06-D3(BJ)": -1.48, "rev-vdW-DF2": -1.32, "RPBE": -0.42}, "agreement": "The slab's 3 methods with dispersion agree on the sign, and span 0.16 eV, or 11% of r²SCAN+rVV10's value. RPBE, without dispersion, has the same sign as r²SCAN+rVV10.", "zero_point_term_to_add_eV": {"r²SCAN+rVV10": 0.08}}, {"quantity": "desorption energy of what leaves", "definition": "The energy of the products apart less that of the path's end. It includes the surface's relaxation afterwards, and no barrier to it was searched for. At the path's end the acid is a salt, with its proton on N142, 2.2 Å from the halide.", "eV": {"HSE06-D3(BJ)": 0.57, "rev-vdW-DF2": 0.51, "RPBE": -0.1}, "zero_point_term_to_add_eV": {"r²SCAN+rVV10": -0.17}}], "rate_constants": {"about": "log₁₀ of rates in s⁻¹ over one saddle at one site, by harmonic transition-state theory. Each takes its method's energies, and r²SCAN+rVV10's quantum vibrations of the atoms that the zero-point terms cover, with those under 50 cm⁻¹ raised to that. The spread is that of the methods with dispersion. It isn't the whole error, since tunnelling, other paths, anharmonic motion and the other atoms' entropy are left out. None is given where a barrier is too low for the theory, or from a molecule that the method binds by under 3kT. They haven't been checked against measurements, and aren't rates of growth or etching.", "tables": [{"of": "From the path's start over the saddle. The molecule can desorb instead, so this doesn't rank gases by how readily they react. The products lie above this saddle, so the whole step can be far slower.", "rates": [{"celsius": 100, "log10_per_second": {"r²SCAN+rVV10": 3.0, "HSE06-D3(BJ)": 2.3, "rev-vdW-DF2": 3.2, "RPBE": 1.8}, "spread_in_decades": 0.9}, {"celsius": 200, "log10_per_second": {"r²SCAN+rVV10": 5.1, "HSE06-D3(BJ)": 4.5, "rev-vdW-DF2": 5.3, "RPBE": 4.1}, "spread_in_decades": 0.8}, {"celsius": 300, "log10_per_second": {"r²SCAN+rVV10": 6.5, "HSE06-D3(BJ)": 6.0, "rev-vdW-DF2": 6.6, "RPBE": 5.7}, "spread_in_decades": 0.6}, {"celsius": 400, "log10_per_second": {"r²SCAN+rVV10": 7.4, "HSE06-D3(BJ)": 7.0, "rev-vdW-DF2": 7.5, "RPBE": 6.8}, "spread_in_decades": 0.5}]}]}, "notes": ["In the search for the lowest product the protons around the graft could move. So its bridging N usually keeps both its H atoms, with a neighbouring group having lost one instead, and the graft can gain a further bond to the surface. The equation shows neither.", "HSE06-D3(BJ)'s exact exchange is on VASP's coarser grid (PRECFOCK = Fast). "], "states": {"about": "All of these are r²SCAN+rVV10's, unless a key names another method. An atom's number is its place in the cell, and a bonded neighbour is any atom within about 1.3 times the sum of the covalent radii, which at a saddle can be a mere contact. Energies count from the surface before the step, with any arriving gas far away. An imaginary wavenumber is from DFT's curvature along a direction that the optimiser's model gave, so its size is roughly a lower limit. Stiff vibrations are the harmonic ones above 1300 cm⁻¹, of the atoms around the reacting bonds alone. A slab's gap and edges are those of the whole thin slab at its k-points, surface states and underside included, so they aren't the material's own. Where a molecule has no bound empty level, its LUMO is a state of its box. The dipole is the whole cell's, and is positive where its positive end is on top. Bader's charges are from VASP's smooth valence density, in basins that critic2 found, and in tests lay up to 0.23 e from those of our DFT code (about 6% of Si's, and 10% of H's). ", "in_order": [{"state": "the surface before the step", "is": "a minimum", "lengths_Å": {"N162–H165": 1.01, "H165–N142": 3.93}, "stiff_vibrations_per_cm": [1536, 1577, 3467, 3491, 3575, 3578], "bonded_neighbours_Å": {"N142": "H163 1.01, H145 1.01, Si89 1.73", "N162": "H164 1.01, H165 1.01, Al157 1.85", "H165": "N162 1.01"}, "bader_charges_e": {"N142": -1.69, "N162": -1.58, "H165": 0.38}, "gap_eV": {"r²SCAN+rVV10": 3.64, "HSE06-D3(BJ)": 4.17}, "band_edges_from_the_vacuum_eV": {"r²SCAN+rVV10": {"highest_filled": -4.43, "lowest_empty": -0.8}, "HSE06-D3(BJ)": {"highest_filled": -5.02, "lowest_empty": -0.85}}, "dipole_e_Å": 0.59}, {"state": "the arriving gas", "is": "a molecule of BCl₃", "lengths_Å": {"B166–Cl167": 1.74}, "bonded_neighbours_Å": {"B166": "Cl167 1.74, Cl168 1.74, Cl169 1.74", "Cl167": "B166 1.74"}, "bader_charges_e": {"B166": 2.09, "Cl167": -0.69}, "homo_lumo_gap_eV": {"r²SCAN+rVV10": 5.67, "HSE06-D3(BJ)": 6.54}}, {"state": "the path's start", "is": "a minimum", "energy_eV": -2.12, "lengths_Å": {"B166–N162": 1.55, "N162–H165": 1.05, "B166–Cl167": 1.88, "H165–Cl167": 2.77, "H165–N142": 1.85}, "stiff_vibrations_per_cm": [1581, 1591, 2988, 3460, 3486, 3585], "bonded_neighbours_Å": {"N142": "H145 1.01, H163 1.01, Si89 1.73", "N162": "H164 1.02, H165 1.05, B166 1.55, Al157 1.96", "H165": "N162 1.05", "B166": "N162 1.55, Cl168 1.84, Cl169 1.87, Cl167 1.88", "Cl167": "B166 1.88"}, "bader_charges_e": {"N142": -1.66, "N162": -1.72, "H165": 0.51, "B166": 2.08, "Cl167": -0.72, "sum over the atoms from the gas": -0.1}, "gap_eV": {"r²SCAN+rVV10": 4.04, "HSE06-D3(BJ)": 4.65}}, {"state": "the saddle", "is": "a saddle", "energy_eV": -1.37, "lengths_Å": {"B166–N162": 1.41, "N162–H165": 1.95, "B166–Cl167": 2.51, "H165–Cl167": 2.47, "H165–N142": 1.04}, "angles_deg": {"H165–N162–B166": 101, "Cl167–B166–N162": 98}, "stiff_vibrations_per_cm": [1377, 1592, 1626, 2896, 3044, 3486, 3516], "bonded_neighbours_Å": {"N142": "H145 1.02, H165 1.04, H163 1.05, Si89 1.82", "N162": "H164 1.01, B166 1.41, Al157 1.86", "H165": "N142 1.04", "B166": "N162 1.41, Cl168 1.80, Cl169 1.82", "Cl167": "none"}, "bader_charges_e": {"N142": -1.59, "N162": -1.93, "H165": 0.54, "B166": 2.11, "Cl167": -0.74}, "gap_eV": {"r²SCAN+rVV10": 4.2, "HSE06-D3(BJ)": 4.82}, "dipole_e_Å": -0.95}, {"state": "the path's end", "is": "a minimum", "energy_eV": -1.42, "lengths_Å": {"B166–N162": 1.39, "N162–H165": 2.3, "B166–Cl167": 2.93, "H165–Cl167": 2.17, "H165–N142": 1.05}, "stiff_vibrations_per_cm": [1363, 1450, 1584, 1621, 2627, 2944, 3491, 3511], "bonded_neighbours_Å": {"N142": "H145 1.02, H165 1.05, H163 1.07, Si89 1.83", "N162": "H164 1.01, B166 1.39, Al157 1.87", "H165": "N142 1.05", "B166": "N162 1.39, Cl168 1.78, Cl169 1.79", "Cl167": "none"}, "bader_charges_e": {"N142": -1.59, "N162": -1.92, "H165": 0.54, "B166": 2.13, "Cl167": -0.77}, "gap_eV": {"r²SCAN+rVV10": 4.17, "HSE06-D3(BJ)": 4.81}, "dipole_e_Å": -0.84}, {"state": "the surface after the step", "is": "a minimum", "lengths_Å": {"B166–N162": 1.37}, "stiff_vibrations_per_cm": [1413, 1521, 3510, 3538, 3645], "bonded_neighbours_Å": {"N142": "H163 1.01, H145 1.01, Si89 1.73", "N162": "H164 1.01, B166 1.37, Al157 1.88", "B166": "N162 1.37, Cl168 1.79, Cl169 1.80"}, "bader_charges_e": {"N142": -1.67, "N162": -1.94, "B166": 2.11}, "gap_eV": {"r²SCAN+rVV10": 3.91, "HSE06-D3(BJ)": 4.49}, "band_edges_from_the_vacuum_eV": {"r²SCAN+rVV10": {"highest_filled": -5.27, "lowest_empty": -1.36}, "HSE06-D3(BJ)": {"highest_filled": -5.87, "lowest_empty": -1.38}}, "dipole_e_Å": -0.1}, {"state": "the leaving gas", "is": "a molecule of HCl", "lengths_Å": {"H165–Cl167": 1.28}, "stiff_vibrations_per_cm": [2969], "bonded_neighbours_Å": {"H165": "Cl167 1.28", "Cl167": "H165 1.28"}, "bader_charges_e": {"H165": 0.28, "Cl167": -0.28}, "homo_lumo_gap_eV": {"r²SCAN+rVV10": 7.8, "HSE06-D3(BJ)": 8.31}}]}, "structures": {"about": "Positions in Å of the reacting groups and the atoms that hold them, with the vacuum along +z. The slab is periodic in its plane, so two bonded atoms may be printed a cell apart. The minima and saddles are r²SCAN+rVV10's.", "the path's start": "Si89 10.50 0.23 13.00; N142 10.97 1.04 14.46; H145 10.41 1.83 14.76; Al157 11.16 -2.32 14.57; N162 11.04 -1.20 16.17; H163 11.95 1.29 14.51; H164 10.19 -1.49 16.65; H165 10.86 -0.25 15.79; B166 12.09 -1.07 17.30; Cl167 13.48 0.05 16.66; Cl168 11.31 -0.30 18.78; Cl169 12.83 -2.73 17.75", "the saddle": "Si89 10.47 0.17 12.93; N142 11.13 1.08 14.37; H145 10.53 1.83 14.70; Al157 11.05 -2.32 14.61; N162 10.75 -1.19 16.05; H163 12.04 1.51 14.07; H164 9.91 -0.61 16.07; H165 11.34 0.44 15.16; B166 11.45 -1.10 17.27; Cl167 13.44 0.20 16.45; Cl168 10.83 0.00 18.55; Cl169 12.41 -2.52 17.86", "the path's end": "Si89 10.49 0.16 12.96; N142 11.20 1.07 14.38; H145 10.57 1.71 14.84; Al157 11.04 -2.35 14.60; N162 10.66 -1.30 16.10; H163 12.01 1.63 13.96; H164 9.99 -0.55 16.01; H165 11.69 0.50 15.12; B166 11.17 -1.37 17.38; Cl167 13.45 0.17 16.36; Cl168 10.61 -0.28 18.67; Cl169 12.26 -2.70 17.90"}, "notes_on_the_results": {"doubts": ["This path's product lies 0.7 eV above the lowest that was found in r²SCAN+rVV10, so the rise to it is this path's alone, and the step's may be far lower."]}, "run_times": ["search for the lowest product with the learned potential PET-MAD and D3(BJ), 4 runs (169 to 172 atoms): 489 to 921 s each on 16 vCPUs (AMD EPYC, Intel Xeon).", "first guesses at the step's saddles with the learned potential PET-MAD and D3(BJ), 4 runs (169 to 172 atoms): 481 to 975 s each on 16 vCPUs (AMD EPYC, Intel Xeon).", "relaxations with a learned potential, and not DFT, 5 runs (165 to 169 atoms): 21 to 61 s each on one shared H100.", "checks of the proposed structures with the learned potential PET-MAD and D3(BJ), 5 runs (169 to 172 atoms): 50 to 742 s each on 8 vCPUs (AMD EPYC, Intel Xeon).", "r²SCAN+rVV10 relaxation in VASP, with the learned potential PET-MAD choosing the steps (159 atoms): 1,488 s on 16 vCPUs (AMD EPYC).", "r²SCAN+rVV10 single point in VASP, after a rough start in RPBE, 30 runs (159 to 169 atoms): 253 to 571 s each on 32 vCPUs (AMD EPYC, Intel Xeon).", "r²SCAN+rVV10 relaxation of a molecule in VASP, with the learned potential PET-MAD choosing the steps, 4 runs (2 to 13 atoms): 73 to 1,055 s each on 8 vCPUs (AMD EPYC).", "r²SCAN+rVV10 single point of a molecule in VASP, after a rough start in RPBE, 4 runs (2 to 13 atoms): 108 to 161 s each on 8 vCPUs (AMD EPYC).", "r²SCAN+rVV10 relaxation in VASP, with the learned potential PET-MAD choosing the steps, 25 runs (165 to 169 atoms): 333 to 2,269 s each on 32 vCPUs (AMD EPYC, Intel Xeon).", "search for the step's paths with the learned potential PET-MAD and D3(BJ) (169 atoms): 7,073 s on 16 vCPUs (Intel Xeon).", "searches for saddles and their ends with a learned potential, and not DFT, 3 runs (169 atoms): 10 to 257 s each on one shared H100.", "turning groups about their bonds, with no energies: 4 s on 4 vCPUs (AMD EPYC).", "r²SCAN+rVV10 search for saddles and their ends in VASP, with the learned potential PET-MAD choosing the steps (169 atoms): 12,614 s on 32 vCPUs (AMD EPYC).", "r²SCAN+rVV10 relaxation in VASP, by a preconditioned L-BFGS (167 atoms): 1,281 s on 32 vCPUs (Intel Xeon).", "rev-vdW-DF2 single point in VASP, after a rough start in RPBE, 6 runs (165 to 169 atoms): 160 to 363 s each on 16 vCPUs (AMD EPYC, Intel Xeon).", "RPBE single point in VASP, after a rough start in RPBE, 6 runs (165 to 169 atoms): 137 to 316 s each on 16 vCPUs (AMD EPYC, Intel Xeon).", "HSE06-D3(BJ) single point in VASP, after a rough start in RPBE, 6 runs (165 to 169 atoms): 733 to 1,179 s each on 32 vCPUs (AMD EPYC, Intel Xeon).", "rev-vdW-DF2 single point of a molecule in VASP, after a rough start in RPBE, 2 runs (2 to 4 atoms): 27 to 46 s each on 8 vCPUs (AMD EPYC, Intel Xeon).", "RPBE single point of a molecule in VASP, after a rough start in RPBE, 2 runs (2 to 4 atoms): 14 to 15 s each on 8 vCPUs (AMD EPYC, Intel Xeon).", "HSE06-D3(BJ) single point of a molecule in VASP, after a rough start in RPBE, 2 runs (2 to 4 atoms): 22 to 34 s each on 8 vCPUs (AMD EPYC).", "r²SCAN+rVV10 force constants by finite differences in VASP, 5 runs (165 to 169 atoms): 4,353 to 8,344 s each on 32 vCPUs (AMD EPYC, Intel Xeon).", "r²SCAN+rVV10 force constants by finite differences in VASP, 2 runs (2 to 4 atoms): 213 to 737 s each on 8 vCPUs (AMD EPYC)."]}